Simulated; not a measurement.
{"formula": "Ca3Au4Zn2Sn2", "space_group": "P-3m1", "property": "Mössbauer parameters", "of": {"nucleus": "119Sn"}, "method": {"name": "r²SCAN", "program": "dft", "known_error": "In our tests its isomer shifts missed 27 measured ones by 0.12 mm/s on average, and its splittings were typically a quarter off, and too large for tin(II)."}, "notes": ["The parameters are for atoms at rest. Velocities are for the γ ray of 23.87 keV. The splitting has the sign of eQVzz, for the excited level's tabulated quadrupole moment Q of −132 mb (Stone, IAEA, INDC(NDS)-0833, 2021).", "The isomer shift is against CaSnO₃ or SnO₂, from the density at the nucleus by a straight line that is fitted to the measured shifts of 27 sites. How well it ranks similar crystals hasn't been tested.", "Spin–orbit coupling is left out, which can move the gradients at and beside Au and Sn. In our tests it moved some heavy elements' by next to nothing, and Bi's in Bi₂Se₃ by over half."], "values": {"sites": {"Sn": {"isomer_shift_mm_per_s": 2.1, "quadrupole_splitting_mm_per_s": -1.06, "Vzz_1e21_V_per_m2": 12.7, "asymmetry": 0, "Vzz_axis": "along c (towards a neighbouring Au)"}}}, "structure": {"cell": {"a": 4.599, "c": 13.956}, "sites": [["Ca", "1a", 0, 0, 0], ["Ca", "2c", 0, 0, 0.2626], ["Au", "2d", "1/3", "2/3", 0.1281], ["Au", "2d", "1/3", "2/3", 0.6211], ["Zn", "2d", "1/3", "2/3", 0.8631], ["Sn", "2d", "1/3", "2/3", 0.4168]], "relaxed_in": "r²SCAN", "starting_structure": "a calculated one from the Alexandria database"}, "ground_state": {"method": "r²SCAN", "program": "dft", "energy_above_hull_meV_per_atom": 125, "magnetic_order": "none"}, "notes_on_the_results": {"notes": ["By Löwdin's projections, Sn's valence shell holds 1.60 s and 2.91 p electrons, of which the p orbital along the axis of Vzz holds 0.91 electrons, and the two across it 1.00 each on average. These counts move charge from anions to cations, so they compare only between sites with like neighbours, and to about 0.03 electron. In our tests an imbalance of under 0.2 electron followed the gradient poorly. In a few test crystals an s electron was worth about +3.6 mm/s of shift, and a p electron −0.4."]}, "run_times": {"this_property": ["r²SCAN single point with electric field gradients (11 atoms, 960 k-points): 29 s on 16 vCPUs (Intel Xeon).", "r²SCAN single point with electric field gradients (11 atoms, 450 k-points): 67 s on 4 vCPUs (Intel Xeon).", "r²SCAN single point (11 atoms, 450 k-points): 1.7 min on 4 vCPUs (Intel Xeon).", "Together these used 19 vCPU-minutes."]}}